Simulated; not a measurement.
{"formula": "Ba2NiO4", "space_group": "I4/mmm", "property": "relaxed structure and formation energy", "method": {"name": "r²SCAN", "program": "dft", "known_error": "On oxides and halides in our tests, it missed measured formation enthalpies by 0.07 eV per atom and volumes by 1% on average. Its competing phases and elements may have used any of our builds. Put on one zero, their energies agreed within 0.13 meV per atom in nine of ten, but about one magnetic run in fifty ended in another state."}, "notes": ["A learned potential took the relaxation's first steps, and DFT finished it. No distortion of lower symmetry was looked for, except any that an order of spins or orbitals brings, so the crystal may be unstable against one.", "The hull is built from a list of measured and predicted phases of these elements, in the same method. Most of those were relaxed by a learned potential and then loosely by DFT, which in a few left the potential's cell as it was.", "In our tests the cohesive energies of 22 transition metals missed by 0.4 eV per atom on average, and a compound carries its elements' errors in proportion.", "The states at the Fermi level are averaged over about 0.1 eV.", "A label such as O1 counts that element's sites, in the structure's order.", "The formation energy is relative to bcc Ba, ferromagnetic fcc Ni and O₂ molecules.", "Without a U, r²SCAN can turn an insulating oxide or halide with moments into a metal.", "r²SCAN can give a metal moments that are too large, or that the real one lacks, and can choose the wrong order."], "caution": "Some of these results are doubtful; see the notes after them.", "values": {"formation_energy_eV_per_atom": -2.087, "energy_above_hull_meV_per_atom": 100, "cohesive_energy_eV_per_atom": 4.96, "band_gap_eV": 0.0, "states_at_fermi_level_per_eV_per_atom": 0.65, "unenhanced_sommerfeld_coefficient_mJ_per_K2_per_mol_of_atoms": 1.53, "density_g_per_cm3": 6.48, "volume_Å3_per_atom": 14.55, "magnetic_order": "ferromagnetic", "kind_of_order_is_decided_in_this_method": false, "net_moment_μB_per_formula_unit": 0.74, "dimensions_of_bonding": 3, "is_polar": false, "nearest_neighbours_Å": {"Ni–O": 1.89, "Ba–O": 2.7}, "neighbours": {"Ba": "9 O (4 at 2.70, 1 at 2.78 and 4 at 2.80 Å)", "Ni": "6 O (2 at 1.89 and 4 at 1.98 Å) [NiO₆ octahedron]", "O1": "2 Ni at 1.98 Å (180° apart) and 4 Ba at 2.70 Å", "O2": "1 Ni at 1.89 Å and 5 Ba (1 at 2.78 and 4 at 2.80 Å)"}, "shortest_distances_of_other_pairs_Å": {"Ba–Ni": 3.35, "Ba–Ba": 3.68, "Ni–Ni": 3.95}, "lowest_mixture_of_other_formulas": [{"formula": "BaNiO3", "space_group": "P6_3/mmc", "share_of_atoms": 0.714, "formation_energy_eV_per_atom": -1.958, "structure_is_from": "the Materials Project"}, {"formula": "BaO", "space_group": "Fm-3m", "share_of_atoms": 0.286, "formation_energy_eV_per_atom": -2.759, "structure_is_from": "the Materials Project"}], "energy_above_that_mixture_meV_per_atom": 100}, "structure": {"cell": {"a": 3.955, "c": 13.028}, "sites": [["Ba", "4e", 0, 0, 0.3587], ["Ni", "2a", 0, 0, 0], ["O", "4c", 0, 0.5, 0], ["O", "4e", 0, 0, 0.145]], "relaxed_in": "r²SCAN", "before_relaxation": {"source": "a calculated one from the Alexandria database", "space_group": "I4/mmm", "cell": {"a": 4.061, "c": 13.157}, "sites": [["Ba", "4e", 0, 0, 0.3595], ["Ni", "2a", 0, 0, 0], ["O", "4c", 0, 0.5, 0], ["O", "4e", 0, 0, 0.1496]]}}, "notes_on_the_results": {"notes": ["Through its 9 O, Ba shares faces with 5 Ba and 4 Ni, edges with 4 Ba, and corners with 8 Ba and 1 Ni. Through its 6 O, Ni shares faces with 8 Ba, and corners with 2 Ba and 4 Ni (Ni–O–Ni 180°).", "Learned potentials relaxed some other structures of this formula and put them higher, and DFT didn't calculate them, so one may still be lower. The nearest are in space groups Pnma and P2_1/c, and are estimated to lie about 10 and 15 meV per atom higher.", "The relaxed crystal is itself among the listed phases, one built by analogy.", "The magnetic order is undecided, since the lowest states are too close to rank with confidence."]}, "run_times": {"relaxation_and_ground_state": ["The learned potential PET-OMat, first guess at the structure, which DFT may not use (7 atoms): 9 s on 4 vCPUs (AMD EPYC).", "r²SCAN single point, 13 runs: from 4 s (7 atoms, 243 k-points, spin-polarised, light settings) to 44 s (14 atoms, 486 k-points, spin-polarised) on 4 vCPUs, summing to 3.5 min.", "r²SCAN single point, 4 runs (spin-polarised, light settings): from 4 s (14 atoms, 144 k-points) to 20 s (28 atoms, 144 k-points) on 16 vCPUs, summing to 46 s.", "r²SCAN relaxation (7 atoms, 400 k-points, spin-polarised, 5 steps): 29 s on 4 vCPUs (Intel Xeon Platinum 8488C).", "r²SCAN relaxation, 2 runs (spin-polarised, 5 steps): 8 s (7 atoms, 972 k-points) and 26 s (14 atoms, 486 k-points) on 16 vCPUs.", "r²SCAN single point with band energies (7 atoms, 972 k-points, bands at 210 k-points, spin-polarised): 58 s on 4 vCPUs (Intel Xeon Platinum 8259CL).", "Together these used 42 vCPU-minutes."]}}